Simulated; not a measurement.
{"formula": "Li3Pb2PaSe6", "space_group": "C2/m", "property": "orbital make-up of the electronic states", "method": {"name": "r²SCAN+rVV10, with Löwdin's projections of the states", "program": "our DFT code", "known_error": "In our tests on 61 crystals, our DFT code and VASP agreed within 0.05 eV on a centre and 1 point on a share nine times in ten, but another choice of orbitals often changes a share by 10 to 60% of itself, and typically moves a centre by 0.1 eV, or by 0.3 for an early metal's d and 0.7 for a metal's p."}, "notes": ["Our DFT code projects the states on free atoms' orbitals, made orthogonal by Löwdin's method, and our own script averages over energy, so counts and shares are approximate.", "A shell's centre is the mean energy of the middle 80% of its filled states, over all its element's atoms, and its marks are the means around their 10% and 90% points. Its count includes its share of the bonds, so a formally empty shell has one too.", "Energies are from the valence-band top, and states are counted down to −12 eV, or −17 for Pb 6s, Pb 6p, Pa 6d and Se 4p. A shell may have gaps between its marks, so its centre is a mean and needn't be a level. Weight in a distant band can pull a mark far out, and the centre too.", "In reality the 5f states of Pa are much changed by spin–orbit coupling and by correlation, which are left out, so their figures are only a rough guide.", "The shares of the highest filled and the lowest empty state are means over any states that are degenerate with them. Those within 0.3 eV can differ, since a flatter band nearby can outweigh that state.", "The rest of the states lies in shells that aren't named, such as most elements' outer s, or in no orbital, as between the atoms. Most metals' empty p shells aren't projected on, so their neighbours' counts and shares take in part of that weight.", "The d shell of Pa is wide enough to take in part of the neighbours' states, so its weight in the filled states can be too high.", "These states are calculated without spin–orbit coupling, which would split Pb 6p and Se 4p.", "The remaining notes are on the crystal's structure and ground state.", "Few compounds of Pa have been made, so a missing competing phase is likelier than usual.", "Without spin–orbit coupling, the gap in r²SCAN+rVV10 of a compound of Pb, Bi or Po can be far wider than the real one, as it is in PbTe and Bi₂Te₃.", "With spin–orbit coupling a gap in r²SCAN+rVV10 is usually too narrow, so it needn't be nearer the real one than the gap without."], "structure": {"cell": {"a": 7.272, "b": 12.708, "c": 6.823, "beta": 110.58}, "sites": [["Li", "2a", 0, 0, 0], ["Li", "4g", 0, 0.3437, 0], ["Pb", "4h", 0, 0.1691, 0.5], ["Pa", "2d", 0, 0.5, 0.5], ["Se", "4i", 0.2729, 0, 0.752], ["Se", "8j", 0.2395, 0.3471, 0.7632]], "relaxed_in": "r²SCAN+rVV10", "starting_structure": "a calculated one from the Alexandria database"}, "values": {"filled_shells": {"Pb 6s": {"electrons_per_atom": 1.9, "centre_eV": -6.85, "lower_mark_eV": -9.2, "upper_mark_eV": -0.9}, "Pb 6p": {"electrons_per_atom": 1.6, "centre_eV": null, "lower_mark_eV": null, "upper_mark_eV": -1.7}, "Pa 6d": {"electrons_per_atom": 2.8, "centre_eV": null, "lower_mark_eV": null, "upper_mark_eV": -1.2}, "Pa 5f": {"electrons_per_atom": 1.7, "centre_eV": -1.35, "lower_mark_eV": -2.7, "upper_mark_eV": -0.5}, "Se 4p": {"electrons_per_atom": 4.6, "centre_eV": -2.13, "lower_mark_eV": -3.8, "upper_mark_eV": -0.9}}, "shares_within_0.3_eV_of_the_valence_band_top_percent": {"Se 4p": 65, "Pb 6s": 16, "Pa 5f": 14, "Pa 6d": 2, "Pb 6p": 1, "the rest": 2}, "shares_within_0.3_eV_of_the_conduction_band_bottom_percent": {"Pa 5f": 93, "Se 4p": 3, "Pb 6p": 3, "the rest": 1}, "shares_of_the_highest_filled_state_percent": {"Se 4p": 61, "Pa 5f": 21, "Pb 6s": 17, "the rest": 1}, "shares_of_the_lowest_empty_state_percent": {"Pa 5f": 96, "Pb 6p": 3, "the rest": 1}}, "ground_state": {"method": "r²SCAN+rVV10", "program": "our DFT code", "energy_above_hull_meV_per_atom": 11, "magnetic_order": "none"}, "notes_on_the_results": {"notes": ["Part of Pb 6p lies far down, among the s bands, which pull its lower mark down to −12.0 eV, and can pull its centre too, which comes out at −3.90 eV, so neither is given as a value.", "Part of Pa 6d lies far down, among the s bands, which pull its lower mark down to −12.4 eV, and can pull its centre too, which comes out at −4.21 eV, so neither is given as a value."]}, "run_times": {"this_property": ["Our DFT code, r²SCAN+rVV10 single point with density of states (12 atoms, 4×4×4 k-mesh, 9×9×9 k-mesh for the density of states): 37 s on 16 vCPUs (Intel Xeon)."]}}